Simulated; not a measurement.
{"formula": "RbNH2SO3", "space_group": "Pbca", "property": "lattice thermal conductivity", "of": {"temperature_K": 600}, "method": {"name": "the phonons' Boltzmann equation with three-phonon, four-phonon and isotope scattering, and wave-like tunnelling between branches, on forces from r²SCAN", "program": "The DFT code, phono3py 4.13 and FourPhonon 1.3, with our own scripts for the force constants", "known_error": "In our tests near 300 K, some in PBEsol, crystals that were too anharmonic for this method or had imaginary modes came out at 0.3 to 4 times the measured value."}, "notes": ["Wavevectors q are in the reciprocal axes of the conventional cell.", "The remaining notes are on the crystal's structure and ground state.", "The gap in r²SCAN is typically 20 to 30% too narrow, by our tests."], "caution": "Some of these results are doubtful; see the notes after them.", "structure": {"cell": {"a": 7.396, "b": 7.793, "c": 14.524}, "sites": [["Rb", "8c", 0.1294, 0.1433, 0.0831], ["N", "8c", -0.0003, 0.5083, 0.826], ["H", "8c", 0.0821, 0.5336, 0.226], ["H", "8c", 0.0835, 0.6034, 0.8024], ["S", "8c", 0.1243, 0.1552, 0.3624], ["O", "8c", 0.0067, 0.7117, 0.6145], ["O", "8c", 0.225, 0.0912, 0.4416], ["O", "8c", 0.2461, 0.207, 0.2869]], "relaxed_in": "r²SCAN", "starting_structure": "a measured one from the Crystallography Open Database"}, "values": {"conductivity_W_per_m_K": null}, "ground_state": {"method": "r²SCAN", "program": "dft", "energy_above_hull_meV_per_atom": 64, "magnetic_order": "none"}, "notes_on_the_results": {"notes": ["The conductivity isn't settled, since the calculation gives its phonons a mean width of 44.6% of their frequencies, counting none as over 100%, which is too wide for the method, whose limit is 8%. That width may be the method's error, since the crystal has stiff bonds, with phonons up to 3442 cm⁻¹, and where such bonds swing, as in a molecular ion, this method can overstate four-phonon scattering. Without four-phonon scattering, whose calculated rates are unsure once they are so high, the mean width would be 5.7%. The fitted force constants give no imaginary phonon.", "The solution itself came to 1.45 W/(m K), as a mean over directions. That and the figures below may be far off, and count as no values. In our tests, crystals that were too anharmonic mostly came out at 0.4 to 0.9 times their measured conductivities, but CuI at 4 times. The force constants were fitted to the forces in 36 randomly displaced supercells, with Born charges found by perturbation theory with r²SCAN.", "By direction, the solution came to 1.55 W/(m K) along a, 1.33 along b and 1.47 along c.", "The heat capacity is 2.40 MJ/(m³ K). In displacements as large as classical thermal motion's, the cubic forces are 22% of the harmonic ones. The strongest bonds set that figure, which says little of a loosely held atom. Over all the modes, most of which carry little heat, the phonons' widths are on average 44.6% of their frequencies, and would be 5.7% without four-phonon scattering. Four-phonon collisions make 50% of the scattering of those that carry the heat.", "Half of the heat is carried by phonons below 30 cm⁻¹, and nine tenths below 182, in a spectrum that reaches 3442 and whose widest gap runs from 1584 to 3324. Half is carried by free paths of over 1.7 nm, in modes that hold 0.39% of the heat capacity. Half is carried by phonons that are faster than 1.9 km/s, and half by those that live longer than 0.85 ps. These medians follow whichever modes still carry the heat, so more scattering can raise them.", "By frequency, in steps of 100 cm⁻¹ from zero, the shares of the heat are 85, 5, 0, 1, 4 and 1%, with 4% above 600. By branch, counted from the lowest at each wavevector, the first 6 carry 21, 34, 12, 3, 8 and 0%, and the other 186 together 22%.", "These are the 8 modes with the largest shares of the heat on this mesh of 75 wavevectors, each with its number of equivalent wavevectors, its frequency, speed and lifetime, and their joint share: branch 2 at q = (0, 0, 1/3), ×2, 18 cm⁻¹, 2.3 km/s, 4.0 ps, 7.2%; branch 3 at q = (0, 1/5, 0), ×2, 30 cm⁻¹, 3.2 km/s, 1.6 ps, 6.3%; branch 2 at q = (0, 1/5, 0), ×2, 18 cm⁻¹, 2.1 km/s, 3.2 ps, 5.3%; branch 2 at q = (1/5, 1/5, 1/3), ×8, 31 cm⁻¹, 2.0 km/s, 1.0 ps, 4.6%; branch 1 at q = (1/5, 0, 0), ×2, 20 cm⁻¹, 2.1 km/s, 2.2 ps, 4.3%; branch 2 at q = (1/5, 0, 0), ×2, 21 cm⁻¹, 2.1 km/s, 1.9 ps, 3.5%; branch 5 at q = (0, 1/5, 1/3), ×4, 38 cm⁻¹, 2.5 km/s, 0.85 ps, 3.5%; branch 2 at q = (1/5, 1/5, 0), ×4, 26 cm⁻¹, 2.0 km/s, 1.2 ps, 3.2%. The modes nearest Γ also stand for the longer waves that the mesh misses, so their shares, and those of the lowest frequencies, depend on the mesh. The four-phonon rates are sampled at random, so the lifetime and share of a mode that is scattered mostly that way can be far off.", "It would be 10% higher without four-phonon scattering, the same with one isotope of each element, and the same by relaxation times. Tunnelling between modes gives 96% of it, or 1.4 W/(m K), which is left out of the shares of the heat above. In grains of 100 nm, whose walls scatter every phonon, it is 1.45 W/(m K), or 100% as much. That includes 1.4 W/(m K) of tunnelling, which was calculated again with the walls' scattering added to the modes' widths. Of the heat in those grains, tunnelling aside, half is carried below 30 cm⁻¹ and nine tenths below 185, and the lowest three branches carry 67%. With tunnelling, the conductivity within such a grain is 1.55 W/(m K) along a, 1.32 along b and 1.47 along c. Tunnelling isn't calculated again for the mean values without four-phonon scattering and with one isotope of each element, but is held at 1.4 W/(m K).", "By the fitted force constants, the lowest optical mode at Γ is 34 cm⁻¹, moving the atoms mostly along b, with 62% of its kinetic energy on Rb, 22% on O and 11% on S; and the lowest mode of the waves that double the cell, at q = (0, 0, 1/2), is 22 cm⁻¹, moving the atoms mostly along b, with 51% of its kinetic energy on Rb, 25% on O and 16% on S. Under 40 cm⁻¹ the fit can be off by tens of cm⁻¹, and can hide a weak instability. A mode can be low because its atoms are heavy, so these shares needn't show which atom is held most loosely.", "At 600 K its phonons are strongly damped. Heat then also shifts their frequencies, which is left out, and can change the value by a third or more. The widths and the four-phonon share may be too high, and the conductivity too low, since the crystal has stiff bonds, with phonons up to 3442 cm⁻¹, and where such bonds swing, as in a molecular ion, this method can overstate four-phonon scattering. Hydrogen's zero-point motion is large, and its effect on the force constants is left out. In our test, r²SCAN gave LiH 1.5 times its measured conductivity, and NaH 3 times a pressed pellet's.", "A separate calculation of its harmonic spectrum, by frozen waves, found no imaginary mode at its own wavevectors."]}, "run_times": {"this_property": ["Drawing of randomly displaced supercells: 9 s on 4 vCPUs (AMD EPYC).", "r²SCAN single point, 40 runs: from 12 s (192 atoms, 2 k-points) to 72 s (256 atoms, 2 k-points) on 16 vCPUs, summing to 23 min.", "r²SCAN DFPT permittivity and Born charges with their ground state (64 atoms, 18 k-points, further k-points of its own for the field's response): 85 s on 16 vCPUs (Intel Xeon).", "phono3py and FourPhonon, phonon Boltzmann transport with three-phonon scattering and randomly sampled four-phonon processes, after a fit of force constants to given forces (64 atoms, 75 three-phonon q-points): 16 min on 16 vCPUs (AMD EPYC).", "Together these used 11 vCPU-hours."]}}